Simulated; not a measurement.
{"formula": "Ca2LaPaO6", "space_group": "R3", "property": "effective masses", "method": {"name": "r²SCAN without spin–orbit coupling or phonons, as the bare bands' conductivity masses, averaged over each edge's carriers at 300 K", "program": "The DFT code and BoltzTraP2 26.3.1"}, "notes": ["A carrier's mass is the harmonic mean over directions.", "The distance to the next band is the least at one k-point, among the states within 0.1 eV of the edge.", "A density-of-states mass gives the effective density of states at 300 K, and can lie under the conductivity mass where a band isn't parabolic.", "Values are capped at 50 mₑ. A heavier mass is only rough, and the interpolation's noise can make it far too light.", "In reality an actinide's 5f bands are much changed by spin–orbit coupling and by correlation, which are left out, so the figures for any edge that is made of them are only a rough guide.", "Coordinates of k are in the reciprocal axes of the conventional cell.", "The remaining notes are on the crystal's structure and ground state.", "Few compounds of Pa have been made, so a missing competing phase is likelier than usual.", "Where empty 5f levels set the gap, that in r²SCAN can be far narrower than a hybrid functional's, and we haven't tested it against measurement.", "With spin–orbit coupling a gap in r²SCAN is usually too narrow, so it needn't be nearer the real one than the gap without."], "caution": "Some of these results are doubtful; see the notes after them.", "values": {"electron_mass_mₑ": "over 50", "electron_masses_by_direction_mₑ": {"in the ab plane": "over 50", "along c": "over 50"}, "electron_density_of_states_mass_mₑ": 41, "effective_density_of_conduction_states_at_300_K_per_cm3": 6.7e+21, "conduction_bottom_at": "zone-boundary point k = (0.5, 0, 0.5)", "distance_to_the_next_conduction_band_eV": 0.47, "hole_mass_mₑ": 3.2, "hole_masses_by_direction_mₑ": {"in the ab plane": 3.2, "along c": 3.2}, "hole_density_of_states_mass_mₑ": 9.4, "effective_density_of_valence_states_at_300_K_per_cm3": 7.3e+20, "valence_top_at": "near k = (0, 0.46, 0.86)", "distance_to_the_next_valence_band_eV": 0.03}, "structure": {"cell": {"a": 5.95, "c": 15.353}, "sites": [["Ca", "3a", 0, 0, 0], ["Ca", "3a", 0, 0, 0.4934], ["La", "3a", 0, 0, 0.219], ["Pa", "3a", 0, 0, 0.7085], ["O", "9b", 0.0408, 0.3472, 0.7726], ["O", "9b", 0.0548, 0.6647, 0.2801]], "relaxed_in": "r²SCAN", "starting_structure": "a calculated one from the Alexandria database"}, "ground_state": {"method": "r²SCAN", "program": "dft", "energy_above_hull_meV_per_atom": 77, "magnetic_order": "none"}, "notes_on_the_results": {"notes": ["Electrons, whose edge lies at the zone-boundary point k = (0.5, 0, 0.5): 110 mₑ in the ab plane and 130 along c, with a harmonic mean of 110. Their density-of-states mass, with all bands and valleys, is 41.3 mₑ. At the edge's own wavevector, the next band lies 0.58 eV higher. Among the states within 0.1 eV of the edge, that vertical distance falls to about 0.47 eV."], "on_the_method": {"known_error": "We have no test on bands as narrow as its electrons' and holes', whose masses depend strongly on the functional, and whose real carriers often hop as small polarons."}}, "run_times": {"this_property": ["r²SCAN single point with band energies, 2 runs (10 atoms, 4×4×4 k-mesh): 12 s (bands at 1 k-point) and 21 s (bands at 60 k-points) on 4 vCPUs (Intel Xeon).", "r²SCAN single point with band energies, 4 runs (10 atoms, 4×4×4 k-mesh): from 13 s (bands at 263 k-points) to 25 s (bands at 320 k-points) on 16 vCPUs (Intel Xeon), summing to 68 s.", "BoltzTraP2, band interpolation and Boltzmann transport (10 atoms, 5 bands, 584 irreducible k-points): 8 s on 4 vCPUs (Intel Xeon).", "Together these used 21 vCPU-minutes."]}}